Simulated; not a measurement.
{"formula": "CeO2", "space_group": "Fm-3m", "property": "a dopant's or impurity's charge states, levels and formation energy", "of": {"defect": "interstitial Pd"}, "series": ["Guests between the atoms in CeO2 (Fm-3m)", "Pd between the atoms in different crystals"], "results": {"r²SCAN": {"method": {"name": "r²SCAN supercell at one k-point, searched from several starting structures in PBEsol, corrected for its size, and set against HSE06's band edges, with the energies of the states that are stable or nearly so from a larger supercell of 117 atoms", "program": "VASP 6.6.1 for the supercells and the alignment of the band edges, and our DFT code for the host's permittivities, gap in HSE06 and competing phases, with our own scripts for the search, the relaxations and the size correction", "known_error": "As it's run here, against 10 measured levels of interstitials (all in Si or Ge), this method was 0.08 eV off on average, or 7% of the gap (18% at worst), where guessing mid-gap is 27% off. Any that it didn't find in the gap (2) count as at its edge. That passed our mark. As it's run here, against 33 measured levels of 4d and 5d metals on a site (21 in Si or Ge), this method was 0.18 eV off on average, or 14% of the gap (35% at worst), and mostly too high, where guessing mid-gap is 26% off. Any that it didn't find in the gap (5) count as at its edge. That passed our mark. The tests of the method as it's run here weren't blind: the calculation, and our rules for which values count, were refined after results on those cases had been seen, though nothing was fitted to them. Formation energies were checked only for 8 interstitial 3d metals in Si, and were 0.43 eV (16%) from measured ones on average, and mostly too low.", "formation_energies": "They are VASP's, all lowered by 0.07 eV, which is our DFT code's difference from it on single points at a charge of +2, each with its own elements. That is because VASP's PAW files here are lighter. At a charge of +6 the shifted energy still lies about 0.28 eV above our DFT code's."}, "values": {"host_band_gap_in_HSE06_eV": 3.63, "stable_charges": [4, 3, 2, 1, 0, -1], "further_charges_may_be_stable": true, "transition_levels": [{"charges": "+4/+3", "above_valence_band_eV": 1.17, "below_conduction_band_eV": 2.46}, {"charges": "+3/+2", "above_valence_band_eV": 1.26, "below_conduction_band_eV": 2.37}, {"charges": "+2/+1", "above_valence_band_eV": 2.13, "below_conduction_band_eV": 1.5}, {"charges": "+1/0", "above_valence_band_eV": 2.52, "below_conduction_band_eV": 1.11}, {"charges": "0/-1", "above_valence_band_eV": 2.76, "below_conduction_band_eV": 0.87}], "formation_energy_with_fermi_level_at_valence_band_top_eV": {"+4": -3.26, "+3": -2.09, "+2": -0.83, "+1": 1.3, "0": 3.81, "-1": 6.57}, "formation_energy_with_fermi_level_in_mid_gap_eV": 2.8, "growth_for_these_energies": {"favours_the_defect": "most", "chemical_potentials_from_elements_at_0_K_eV": {"Pd": 0.0}, "in_equilibrium_with": ["elemental Pd"]}, "unpaired_electrons": {"+4": 0, "+3": 1, "+2": 0, "+1": 1, "0": 0, "-1": 1}, "capture_of_a_carrier": {"charge_before": 1, "captures": "hole", "zero_phonon_line_eV": 2.13, "relaxation_energy_eV": 0.83, "mean_phonon_energy_meV": 44, "huang_rhys_factor": 18.6, "classical_barrier_to_nonradiative_capture_eV": 0.51, "emission_peak_if_radiative_eV": 1.3, "emission_width_at_300_K_eV": 0.54}}, "bader_charges": {"method": "Bader's partition of r²SCAN's density in our DFT code, on VASP's structures and spins, in units of e. They are usually much smaller than formal charges.", "by_the_cell's_charge": {"+6": {"guest": 1.35, "nearest_neighbours": [{"element": "O", "count": 6, "mean_charge": -0.97, "in_the_perfect_crystal": -1.2}]}, "+4": {"guest": 1.27, "nearest_neighbours": [{"element": "O", "count": 6, "mean_charge": -1.04, "in_the_perfect_crystal": -1.2}]}, "+3": {"guest": 1.06, "nearest_neighbours": [{"element": "O", "count": 6, "mean_charge": -1.09, "in_the_perfect_crystal": -1.2}]}, "+2": {"guest": 0.87, "nearest_neighbours": [{"element": "O", "count": 4, "mean_charge": -1.11, "in_the_perfect_crystal": -1.2}]}, "+1": {"guest": 0.63, "nearest_neighbours": [{"element": "O", "count": 8, "mean_charge": -1.17, "in_the_perfect_crystal": -1.2}]}, "0": {"guest": 0.37, "nearest_neighbours": [{"element": "Ce", "count": 6, "mean_charge": 2.36, "in_the_perfect_crystal": 2.41}, {"element": "O", "count": 8, "mean_charge": -1.18, "in_the_perfect_crystal": -1.2}]}, "−1": {"guest": 0.31, "nearest_neighbours": [{"element": "Ce", "count": 6, "mean_charge": 2.32, "in_the_perfect_crystal": 2.41}, {"element": "O", "count": 8, "mean_charge": -1.2, "in_the_perfect_crystal": -1.2}]}}}, "second_code": {"method": "Our DFT code repeated the stable states in r²SCAN as single points on VASP's structures and spins, with its own PAW files and its own energies of the elements. It then searched each for a lower electronic state, with the spin free and the atoms held. The structures, the band edges, any change in a larger supercell and any hydrogen-like estimate are taken from the first calculation, so those aren't checked.", "levels_above_valence_band": {"(+4/+3)": {"VASP_eV": 1.17, "dft_eV": 1.24, "difference_as_percent_of_the_gap": 1.8}, "(+3/+2)": {"VASP_eV": 1.26, "dft_eV": 1.3, "difference_as_percent_of_the_gap": 1.1}, "(+2/+1)": {"VASP_eV": 2.13, "dft_eV": 2.15, "difference_as_percent_of_the_gap": 0.6}, "(+1/0)": {"VASP_eV": 2.52, "dft_eV": 2.55, "difference_as_percent_of_the_gap": 0.9}, "(0/−1)": {"VASP_eV": 2.76, "dft_eV": 2.81, "difference_as_percent_of_the_gap": 1.4}}, "formation_energy_from_the_elements_in_mid_gap": {"VASP_eV": 2.87, "dft_eV": 2.8, "difference_as_percent": -2.6}, "search_by_charge": {"+6": "It found no state more than 0.05 eV lower.", "+4": "It found no state more than 0.05 eV lower.", "+3": "It found no state more than 0.05 eV lower.", "+2": "It found no state more than 0.05 eV lower.", "+1": "It found no state more than 0.05 eV lower.", "0": "It found no state more than 0.05 eV lower.", "−1": "It found no state more than 0.05 eV lower."}}, "g0w0": {"method": "Our DFT code ran G₀W₀ from r²SCAN, without spin–orbit coupling, on the host's own cell, with a k-mesh of 4×4×4, and on the defect's closed shells, with the supercell's 60 sites and one k-point. A closed shell's quasiparticle gives the level with the atoms held, and our own code corrects that for the cell's size, taking its charge as a point. VASP's energy of the relaxation that follows is added where an electron leaves, and subtracted where one arrives. A level that takes several electrons at once is the mean of its steps. These levels weren't converged in the cell's size or checked against measurements, and a d or f level can depend strongly on the functional from which G₀W₀ starts.", "host's_gap_eV": 3.35, "levels": {"(+4/+3)": {"r²SCAN's_level_as_percent_of_HSE06's_gap": 32, "G₀W₀'s_level_above_its_valence_band_eV": 1.03, "as_percent_of_its_gap": 31, "steps": [{"from_charge": 4, "to_charge": 3, "G₀W₀'s_level_with_the_atoms_held_eV": 1.86, "r²SCAN's_relaxation_energy_eV": 0.82, "change_in_a_larger_supercell_eV": -0.01}]}, "(+3/+2)": {"r²SCAN's_level_as_percent_of_HSE06's_gap": 35, "G₀W₀'s_level_above_its_valence_band_eV": 1.04, "as_percent_of_its_gap": 31, "steps": [{"from_charge": 2, "to_charge": 3, "G₀W₀'s_level_with_the_atoms_held_eV": 0.53, "r²SCAN's_relaxation_energy_eV": 0.55, "change_in_a_larger_supercell_eV": -0.03}]}, "(+2/+1)": {"r²SCAN's_level_as_percent_of_HSE06's_gap": 59, "no_value_in_G₀W₀": "Some of the charge went to a band."}, "(+1/0)": {"r²SCAN's_level_as_percent_of_HSE06's_gap": 69, "doubt": "Our DFT code warned of this quasiparticle, or it mixes several of r²SCAN's orbitals.", "G₀W₀'s_level_above_its_valence_band_eV": 2.54, "as_percent_of_its_gap": 76, "steps": [{"from_charge": 0, "to_charge": 1, "G₀W₀'s_level_with_the_atoms_held_eV": 1.92, "r²SCAN's_relaxation_energy_eV": 0.59, "change_in_a_larger_supercell_eV": 0.03}]}, "(0/−1)": {"r²SCAN's_level_as_percent_of_HSE06's_gap": 76, "doubt": "Our DFT code warned of this quasiparticle, or it mixes several of r²SCAN's orbitals.", "G₀W₀'s_level_above_its_valence_band_eV": 3.07, "as_percent_of_its_gap": 92, "steps": [{"from_charge": 0, "to_charge": -1, "G₀W₀'s_level_with_the_atoms_held_eV": 3.25, "r²SCAN's_relaxation_energy_eV": 0.22, "change_in_a_larger_supercell_eV": 0.05}]}}}}, "HSE06": {"method": {"name": "HSE06 supercell at one k-point, with the atoms relaxed from where r²SCAN left them after a search in PBEsol, and corrected for its size, with r²SCAN's changes of energy in a larger supercell of 117 atoms", "program": "Our DFT code, after the semilocal runs in VASP 6.6.1, with our own scripts for the search, the relaxations and the size correction", "known_error": "As it's run here, against 9 measured levels of interstitials (all in Si or Ge), this method was 0.13 eV off on average, or 12% of the gap (28% at worst), where guessing mid-gap is 26% off. Any that it didn't find in the gap (2) count as at its edge. That missed our pass mark, since it lacked over a fifth of the levels. It gave no value for 1 more. As it's run here, against 33 measured levels of 4d and 5d metals on a site (21 in Si or Ge), this method was 0.12 eV off on average, or 10% of the gap (32% at worst), and mostly too high, where guessing mid-gap is 26% off. Any that it didn't find in the gap (6) count as at its edge. That passed our mark. The tests of the method as it's run here weren't blind: the calculation, and our rules for which values count, were refined after results on those cases had been seen, though nothing was fitted to them."}, "values": {"host_band_gap_eV": 3.63, "stable_charges": [4, 2, 1, 0, -1], "further_charges_may_be_stable": true, "transition_levels": [{"charges": "+4/+2", "above_valence_band_eV": 1.3, "below_conduction_band_eV": 2.33}, {"charges": "+2/+1", "above_valence_band_eV": 2.39, "below_conduction_band_eV": 1.24}, {"charges": "+1/0", "above_valence_band_eV": 2.86, "below_conduction_band_eV": 0.77}, {"charges": "0/-1", "above_valence_band_eV": 3.1, "below_conduction_band_eV": 0.53}]}}, "DD-RSH-CAM": {"method": {"name": "DD-RSH-CAM supercell at one k-point, with the atoms relaxed from where r²SCAN left them after a search in PBEsol, and corrected for its size, with r²SCAN's changes of energy in a larger supercell of 117 atoms", "program": "Our DFT code, after the semilocal runs in VASP 6.6.1, with our own scripts for the search, the relaxations and the size correction", "known_error": "As it's run here, against 9 measured levels of interstitials (all in Si or Ge), this method was 0.23 eV off on average, or 20% of the gap (54% at worst), and mostly too high, where guessing mid-gap is 26% off. Any that it didn't find in the gap (2) count as at its edge. That missed our pass mark, since it lacked over a fifth of the levels. It gave no value for 1 more. As it's run here, against 31 measured levels of 4d and 5d metals on a site (21 in Si or Ge), this method was 0.17 eV off on average, or 13% of the gap (32% at worst), and mostly too high, where guessing mid-gap is 25% off. Any that it didn't find in the gap (6) count as at its edge. That passed our mark. It gave no value for 2 more. The tests of the method as it's run here weren't blind: the calculation, and our rules for which values count, were refined after results on those cases had been seen, though nothing was fitted to them."}, "values": {"host_band_gap_eV": 5.13, "stable_charges": [4, 2, 1, 0, -1], "further_charges_may_be_stable": true, "transition_levels": [{"charges": "+4/+2", "above_valence_band_eV": 1.59, "below_conduction_band_eV": 3.55}, {"charges": "+2/+1", "above_valence_band_eV": 2.61, "below_conduction_band_eV": 2.53}, {"charges": "+1/0", "above_valence_band_eV": 3.29, "below_conduction_band_eV": 1.84}, {"charges": "0/-1", "above_valence_band_eV": 3.55, "below_conduction_band_eV": 1.58}], "capture_of_a_carrier": {"charge_before": 1, "captures": "hole", "zero_phonon_line_eV": 2.61, "relaxation_energy_eV": 1.51, "mean_phonon_energy_meV": 46, "huang_rhys_factor": 33.2, "classical_barrier_to_nonradiative_capture_eV": 0.2, "emission_peak_if_radiative_eV": 1.09, "emission_width_at_300_K_eV": 0.74}}}}, "agreement": "The functionals r²SCAN, HSE06 and DD-RSH-CAM agree that this defect can turn positive (a donor level) or negative (an acceptor level), but not on its charges: in r²SCAN it is stable at a charge of +4, +3, +2, +1, 0 and −1; in HSE06 and DD-RSH-CAM at +4, +2, +1, 0 and −1. A level counts here however deep it is, and needn't dope the crystal. Further charges may be stable in each. Of the levels that can be compared, (0/−1) differs most: r²SCAN, HSE06 and DD-RSH-CAM put it 76%, 85% and 69% of the way up their gaps, and differ by 16% of the gap. These results aren't independent: the hybrids start from r²SCAN's structures and spins, or from each other's, and try no other charge, and r²SCAN takes HSE06's band edges.", "formation_energy_from_the_elements_in_mid_gap": {"about": "The guest comes from its element at 0 K, and any atom that it replaces returns to its own, so no compound limits their chemical potentials. The Fermi level is in the middle of HSE06's gap, and each method has its own lowest charge there. The elements have r²SCAN's structures and magnetic orders in each method, but for weak moments and moves worth under 0.05 eV, and any change that r²SCAN found in a larger supercell is added in each. Unless it's noted otherwise, the r²SCAN and rev-vdW-DF2 values are VASP's, shifted by our DFT code's difference from it on single points in r²SCAN. The HSE06 value comes from the same code and supercells as its levels, with no dispersion forces. The rev-vdW-DF2 value comes from single points in VASP on r²SCAN's structures and spins, at each charge within 0.5 eV of the lowest in r²SCAN. HSE06's and rev-vdW-DF2's formation energies haven't been checked against measurements. HSE06's value rests on elemental Pd, and a hybrid is poorly suited to a metal with partly filled d bands.", "r²SCAN": {"program": "VASP, shifted towards our DFT code", "charge": 2, "energy_eV": 2.8}, "HSE06": {"program": "our DFT code", "charge": 2, "energy_eV": 2.17, "by_charge_with_fermi_level_at_valence_band_top_eV": {"+4": -4.06, "+2": -1.46, "+1": 0.93, "0": 3.79, "−1": 6.89}}, "rev-vdW-DF2": {"program": "VASP, shifted towards our DFT code", "charge": 2, "energy_eV": 3.06}, "agreement": {"on_the_sign": "they agree", "spread_eV": 0.89, "spread_as_percent_of_the_mean_size": 33}}, "explaining_quantities": {"about": "These are for the first supercell, and the charges that came out stable, except those whose energy is only an estimate. Each functional relaxes from the last one's structure, and stops once it's predicted to gain under 8 meV more (16 in r²SCAN, after its first step), so distances may be a few hundredths of an Å off its own minimum, or still the last one's. One k-point can split bonds that should be equal, by as much as 6% for a soft centre in a narrow gap, and so a splitting of that size doesn't show a real distortion. A guest's move off its site may be false too. Orbitals are Kohn–Sham ones at the supercell's one k-point, which misses the band edges, and count from that functional's own valence-band top with no correction for the cell's charge, so they aren't transition levels. The nearest atoms needn't all be bonded.", "host_band_edges_on_r²SCAN's_structure_with_the_mean_potentials_aligned": {"r²SCAN": {"valence_band_top_eV": 0.0, "conduction_band_bottom_eV": 2.16}, "HSE06": {"valence_band_top_eV": -0.56, "conduction_band_bottom_eV": 3.07}}, "host_static_permittivity_in_r²SCAN_principal_values": [28.2, 28.2, 28.2], "r²SCAN": {"moments_and_shares": "within VASP's atomic spheres", "by_charge": {"+6": {"is_settled": false, "nearest_atoms_Å": {"O": [1.98, 1.99, 2.0, 2.02, 2.07, 2.08]}, "largest_move_of_a_host_atom_Å": 1.55, "the_cell's_moment_μB": 0, "highest_filled_orbital": {"eV": 0.05, "percent_on_the_guest": 6}, "lowest_empty_orbital": {"eV": 1.78, "percent_on_the_guest": 34}}, "+4": {"no_atom_moved_in_this_functional": true, "nearest_atoms_Å": {"O": [2.06, 2.06, 2.06, 2.06, 2.06, 2.06]}, "largest_move_of_a_host_atom_Å": 0.33, "the_cell's_moment_μB": 0, "highest_filled_orbital": {"eV": 0.0, "percent_on_the_guest": 16}, "lowest_empty_orbital": {"eV": 1.51, "percent_on_the_guest": 38}}, "+3": {"no_atom_moved_in_this_functional": true, "nearest_atoms_Å": {"O": [2.06, 2.06, 2.06, 2.06, 2.36, 2.36, 2.56, 2.57]}, "largest_move_of_a_host_atom_Å": 0.31, "the_cell's_moment_μB": 1, "moment_on_the_guest_μB": 0.46, "highest_filled_orbital": {"eV": 0.43, "percent_on_the_guest": 36}, "lowest_empty_orbital": {"eV": 1.24, "percent_on_the_guest": 44}}, "+2": {"nearest_atoms_Å": {"O": [2.06, 2.06, 2.07, 2.07, 2.54, 2.55, 2.56, 2.56]}, "largest_move_of_a_host_atom_Å": 0.31, "the_cell's_moment_μB": 0, "highest_filled_orbital": {"eV": 0.82, "percent_on_the_guest": 46}, "lowest_empty_orbital": {"eV": 2.01, "percent_on_the_guest": 24}}, "+1": {"nearest_atoms_Å": {"O": [2.21, 2.21, 2.23, 2.23, 2.51, 2.51, 2.51, 2.51]}, "largest_move_of_a_host_atom_Å": 0.17, "the_cell's_moment_μB": 1, "moment_on_the_guest_μB": 0.62, "highest_filled_orbital": {"eV": 1.24, "percent_on_the_guest": 53}, "lowest_empty_orbital": {"eV": 2.14, "percent_on_the_guest": 24}}, "0": {"no_atom_moved_in_this_functional": true, "nearest_atoms_Å": {"O": [2.36, 2.38, 2.4, 2.4, 2.41, 2.44, 2.44, 2.47], "Ce": [2.8, 2.82, 2.83, 2.86]}, "largest_move_of_a_host_atom_Å": 0.13, "the_cell's_moment_μB": 0, "highest_filled_orbital": {"eV": 1.65, "percent_on_the_guest": 60}, "lowest_empty_orbital": {"eV": 2.17, "percent_on_the_guest": 2}}, "-1": {"nearest_atoms_Å": {"O": [2.36, 2.4, 2.4, 2.42, 2.43, 2.47, 2.47, 2.5], "Ce": [2.77, 2.81, 2.81, 2.86]}, "largest_move_of_a_host_atom_Å": 0.12, "the_cell's_moment_μB": 1, "moment_on_the_guest_μB": -0.04, "highest_filled_orbital": {"eV": 2.09, "percent_on_the_guest": 2}, "lowest_empty_orbital": {"eV": 2.21, "percent_on_the_guest": 0}}}}, "HSE06": {"moments_and_shares": "Hirshfeld's and Voronoi's, in our DFT code", "by_charge": {"+6": {"is_settled": false, "nearest_atoms_Å": {"O": [1.96, 1.96, 1.97, 1.99, 2.04, 2.05]}, "largest_move_of_a_host_atom_Å": 1.62, "the_cell's_moment_μB": 0, "highest_filled_orbital": {"eV": 0.08, "percent_on_the_guest": 5}, "lowest_empty_orbital": {"eV": 3.28, "percent_on_the_guest": 33}}, "+4": {"nearest_atoms_Å": {"O": [2.02, 2.02, 2.02, 2.02, 2.03, 2.03]}, "largest_move_of_a_host_atom_Å": 0.39, "the_cell's_moment_μB": 0, "highest_filled_orbital": {"eV": -0.1, "percent_on_the_guest": 4}, "lowest_empty_orbital": {"eV": 2.98, "percent_on_the_guest": 34}}, "+2": {"nearest_atoms_Å": {"O": [2.04, 2.04, 2.05, 2.05]}, "largest_move_of_a_host_atom_Å": 0.34, "the_cell's_moment_μB": 0, "highest_filled_orbital": {"eV": 0.76, "percent_on_the_guest": 39}, "lowest_empty_orbital": {"eV": 3.57, "percent_on_the_guest": 24}}, "+1": {"nearest_atoms_Å": {"O": [2.23, 2.23, 2.25, 2.25, 2.53, 2.53, 2.53, 2.53]}, "largest_move_of_a_host_atom_Å": 0.2, "the_cell's_moment_μB": 1, "moment_on_the_guest_μB": 0.67, "highest_filled_orbital": {"eV": 1.24, "percent_on_the_guest": 50}, "lowest_empty_orbital": {"eV": 3.66, "percent_on_the_guest": 14}}, "0": {"nearest_atoms_Å": {"O": [2.39, 2.43, 2.43, 2.44, 2.45, 2.48, 2.48, 2.51], "Ce": [2.79, 2.82, 2.82, 2.86]}, "largest_move_of_a_host_atom_Å": 0.13, "the_cell's_moment_μB": 0, "highest_filled_orbital": {"eV": 1.74, "percent_on_the_guest": 61}, "lowest_empty_orbital": {"eV": 3.55, "percent_on_the_guest": 3}}, "-1": {"nearest_atoms_Å": {"O": [2.38, 2.42, 2.44, 2.45, 2.47, 2.5, 2.52, 2.53], "Ce": [2.77, 2.82, 2.83, 2.84]}, "largest_move_of_a_host_atom_Å": 0.15, "the_cell's_moment_μB": 1, "moment_on_the_guest_μB": 0.0, "highest_filled_orbital": {"eV": 2.72, "percent_on_the_guest": 2}, "lowest_empty_orbital": {"eV": 3.56, "percent_on_the_guest": 3}}, "-2": {"is_settled": false, "nearest_atoms_Å": {"O": [2.46, 2.46, 2.46, 2.47, 2.49, 2.49, 2.49, 2.5], "Ce": [2.8, 2.83, 2.83, 2.83]}, "largest_move_of_a_host_atom_Å": 0.14, "the_cell's_moment_μB": 0, "highest_filled_orbital": {"eV": 2.71, "percent_on_the_guest": 2}, "lowest_empty_orbital": {"eV": 3.61, "percent_on_the_guest": 3}}}}, "DD-RSH-CAM": {"moments_and_shares": "Hirshfeld's and Voronoi's, in our DFT code", "by_charge": {"+6": {"is_settled": false, "nearest_atoms_Å": {"O": [1.94, 1.96, 1.96, 1.97, 2.03, 2.04]}, "largest_move_of_a_host_atom_Å": 1.65, "the_cell's_moment_μB": 0, "highest_filled_orbital": {"eV": 0.0, "percent_on_the_guest": 4}, "lowest_empty_orbital": {"eV": 4.13, "percent_on_the_guest": 40}}, "+4": {"nearest_atoms_Å": {"O": [2.01, 2.01, 2.02, 2.01, 2.02, 2.02]}, "largest_move_of_a_host_atom_Å": 0.41, "the_cell's_moment_μB": 0, "highest_filled_orbital": {"eV": -0.11, "percent_on_the_guest": 2}, "lowest_empty_orbital": {"eV": 3.79, "percent_on_the_guest": 39}}, "+2": {"nearest_atoms_Å": {"O": [2.03, 2.03, 2.04, 2.04]}, "largest_move_of_a_host_atom_Å": 0.35, "the_cell's_moment_μB": 0, "highest_filled_orbital": {"eV": 0.75, "percent_on_the_guest": 38}, "lowest_empty_orbital": {"eV": 4.58, "percent_on_the_guest": 42}}, "+1": {"nearest_atoms_Å": {"O": [2.24, 2.24, 2.27, 2.27, 2.53, 2.53, 2.53, 2.53]}, "largest_move_of_a_host_atom_Å": 0.19, "the_cell's_moment_μB": 1, "moment_on_the_guest_μB": 0.72, "highest_filled_orbital": {"eV": 1.18, "percent_on_the_guest": 49}, "lowest_empty_orbital": {"eV": 4.83, "percent_on_the_guest": 54}}, "0": {"nearest_atoms_Å": {"O": [2.42, 2.44, 2.44, 2.45, 2.45, 2.47, 2.47, 2.49], "Ce": [2.8, 2.83, 2.83, 2.85]}, "largest_move_of_a_host_atom_Å": 0.12, "the_cell's_moment_μB": 0, "highest_filled_orbital": {"eV": 1.75, "percent_on_the_guest": 62}, "lowest_empty_orbital": {"eV": 4.94, "percent_on_the_guest": 6}}, "-1": {"nearest_atoms_Å": {"O": [2.43, 2.44, 2.46, 2.47, 2.48, 2.48, 2.5, 2.51], "Ce": [2.8, 2.83, 2.83, 2.84]}, "largest_move_of_a_host_atom_Å": 0.16, "the_cell's_moment_μB": 1, "moment_on_the_guest_μB": 0.0, "highest_filled_orbital": {"eV": 1.85, "percent_on_the_guest": 3}, "lowest_empty_orbital": {"eV": 4.96, "percent_on_the_guest": 6}}, "-2": {"is_settled": false, "nearest_atoms_Å": {"O": [2.47, 2.48, 2.48, 2.49, 2.49, 2.49, 2.5, 2.5], "Ce": [2.81, 2.83, 2.83, 2.83]}, "largest_move_of_a_host_atom_Å": 0.16, "the_cell's_moment_μB": 0, "highest_filled_orbital": {"eV": 1.87, "percent_on_the_guest": 3}, "lowest_empty_orbital": {"eV": 4.99, "percent_on_the_guest": 6}}}}}, "structure": {"host": {"relaxed_in": "r²SCAN", "relaxed_by": "our DFT code", "cell": {"a": 5.438}, "sites": [["Ce", "4a", 0, 0, 0], ["O", "8c", 0.25, 0.25, 0.25]], "starting_structure": "a measured one from the Crystallography Open Database"}, "defect_in_r²SCAN": {"supercell_vectors_Å": [[-2.719, 5.438, 8.156], [8.156, 5.438, 2.719], [-8.156, 5.438, -2.719]], "the_16_nearest_atoms_from_the_guest_by_charge_Å": {"+6, not settled": [["O", 0.44, 1.37, 1.35], ["O", -1.21, -0.89, 1.3], ["O", -1.21, 1.31, -0.9], ["O", -0.9, -1.29, -1.27], ["O", 1.3, -1.23, 1.05], ["O", 1.33, 1.04, -1.21], ["O", 1.88, 1.31, 1.34], ["O", 1.74, -1.57, -1.55], ["Ce", -2.83, -0.14, -0.14], ["Ce", 0.36, -0.18, -2.95], ["Ce", 0.32, -3.0, -0.16], ["Ce", 0.29, -0.23, 3.02], ["Ce", 0.26, 3.07, -0.22], ["Ce", 3.09, -0.21, -0.13], ["O", -3.76, 1.3, 1.27], ["O", -1.16, 1.24, 3.87]], "+4": [["O", -1.09, -1.24, -1.23], ["O", -1.24, -1.08, 1.24], ["O", 1.09, 1.24, 1.23], ["O", 1.24, 1.08, -1.24], ["O", -1.22, 1.23, -1.11], ["O", 1.22, -1.24, 1.11], ["O", -1.51, 1.53, 1.49], ["O", 1.51, -1.53, -1.49], ["Ce", -2.9, 0.07, 0.05], ["Ce", 2.91, -0.07, -0.05], ["Ce", 0.08, -0.08, -2.91], ["Ce", -0.08, 0.08, 2.91], ["Ce", -0.06, 2.93, 0.06], ["Ce", 0.07, -2.93, -0.06], ["O", -1.35, -3.98, 1.37], ["O", 1.35, 3.98, -1.37]], "+3": [["O", -1.13, -1.19, -1.24], ["O", 1.13, 1.19, 1.24], ["O", 1.21, 1.12, -1.25], ["O", -1.21, -1.12, 1.25], ["O", 1.38, -1.4, 1.29], ["O", -1.38, 1.4, -1.3], ["O", -1.5, 1.52, 1.42], ["O", 1.5, -1.52, -1.42], ["Ce", 2.88, -0.1, -0.01], ["Ce", -2.88, 0.1, 0.01], ["Ce", 0.04, -0.04, -2.9], ["Ce", -0.04, 0.04, 2.9], ["Ce", -0.08, 2.9, 0.03], ["Ce", 0.08, -2.9, -0.03], ["O", -1.36, -3.99, 1.38], ["O", 1.36, 3.98, -1.38]], "+2": [["O", -1.16, -1.14, -1.26], ["O", 1.16, 1.15, 1.26], ["O", 1.17, 1.14, -1.26], ["O", -1.18, -1.14, 1.26], ["O", 1.48, -1.51, 1.41], ["O", -1.48, 1.52, -1.41], ["O", 1.5, -1.53, -1.39], ["O", -1.51, 1.54, 1.38], ["Ce", 2.86, -0.11, 0.01], ["Ce", -2.86, 0.11, -0.01], ["Ce", 0.1, -2.87, 0.0], ["Ce", -0.1, 2.88, 0.0], ["Ce", -0.01, 0.01, 2.89], ["Ce", 0.01, -0.01, -2.9], ["O", -1.36, -3.98, 1.38], ["O", 1.36, 3.98, -1.39]], "+1": [["O", -1.26, -1.25, -1.33], ["O", 1.26, 1.25, 1.33], ["O", 1.28, 1.25, -1.34], ["O", -1.28, -1.25, 1.34], ["O", -1.45, 1.48, -1.41], ["O", 1.45, -1.48, 1.42], ["O", -1.47, 1.49, 1.39], ["O", 1.47, -1.49, -1.39], ["Ce", 2.85, -0.07, 0.01], ["Ce", -2.85, 0.07, -0.01], ["Ce", -0.06, 2.85, 0.0], ["Ce", 0.06, -2.85, 0.0], ["Ce", 0.01, 0.0, -2.86], ["Ce", -0.01, 0.0, 2.87], ["O", 1.37, 4.02, 1.36], ["O", -1.37, -4.02, -1.36]], "0": [["O", -1.37, 1.35, -1.37], ["O", 1.4, 1.33, 1.41], ["O", -1.36, -1.43, -1.36], ["O", 1.43, 1.34, -1.38], ["O", -1.39, 1.34, 1.43], ["O", -1.37, -1.44, 1.42], ["O", 1.43, -1.44, -1.37], ["O", 1.41, -1.44, 1.42], ["Ce", 0.02, 2.8, 0.02], ["Ce", 0.04, -0.05, -2.82], ["Ce", -2.83, -0.05, 0.02], ["Ce", 2.86, -0.05, 0.03], ["Ce", 0.01, -0.05, 2.86], ["Ce", 0.03, -2.87, 0.03], ["O", -1.33, 4.05, -1.33], ["O", 1.38, 4.05, -1.32]], "-1": [["O", -1.37, 1.34, -1.38], ["O", 1.45, 1.33, -1.37], ["O", -1.39, 1.33, 1.44], ["O", 1.43, 1.32, 1.44], ["O", -1.36, -1.47, -1.37], ["O", 1.44, -1.47, -1.36], ["O", -1.37, -1.47, 1.44], ["O", 1.43, -1.47, 1.44], ["Ce", 0.03, 2.77, 0.03], ["Ce", 0.04, -0.07, -2.81], ["Ce", -2.81, -0.07, 0.03], ["Ce", 2.86, -0.07, 0.04], ["Ce", 0.02, -0.07, 2.86], ["Ce", 0.03, -2.87, 0.03], ["O", -1.32, 4.04, -1.33], ["O", 1.39, 4.04, -1.31]]}}}, "notes": {"on all the methods": ["Charges from +6 to −2 were calculated, in a supercell of 60 atoms whose images lie 10.2 Å apart. There, at one mean-value k-point, away from Γ, VASP relaxed 235 defect structures with PBEsol, and then, with r²SCAN, the best at each charge that the defect held. A relaxation stops, often at its first step in the second functional, once it is predicted to gain under 4 meV more in the first or 8 meV in the second (16 after its first step), and that gain is counted. One that runs out of steps may have up to 50 meV left. The size correction (after Kumagai and Oba) uses a static permittivity of 28. Of the structures in PBEsol, 188 began from random places, at charges of +6, +5, +4, +3, +2, +1, 0, −1 and −2, and one of these came to no usable end. An earlier best structure at each such charge was also relaxed further in PBEsol, towards a tolerance of 0.2 meV. Where PBEsol left other forms near the best there, the lowest few were relaxed in r²SCAN too. Last, seven in PBEsol began from the best structure of a nearby charge. That stage, with its finds carried to nearby charges, lowered the first supercell's own state by 0.56 eV at +6. Since the first supercell's size can decide between close structures, two more of them, at a charge of 0, were relaxed in r²SCAN in a larger one too. No clearly lower state came of that.", "Only its likeliest places and some random ones were calculated, so a lower one may have been missed.", "A guest that takes a host atom's site, and leaves that atom between the others, can count as this defect too, but the search often misses such forms. The values aren't compared with those of the two as separate defects, which may cost less.", "Only the nearest neighbours are listed, so longer bonds may be left out.", "Every value leaves out spin–orbit coupling, which in r²SCAN narrows the host's gap by 0.07 eV (3%).", "The host was relaxed with its symmetry kept. On a coarser k-mesh that both codes took, VASP's gap with the supercell's PAW files differs from our DFT code's in HSE06 by −0.149 eV (−4.1%), and in DD-RSH-CAM by −0.248 eV (−4.8%). The conduction-band bottom is set by our DFT code's gap, so depths below it from VASP's cells would change by as much against VASP's own.", "DD-RSH-CAM's share of exact exchange comes from the electronic permittivity in r²SCAN, and wasn't made self-consistent. Fitted to the screening in the random-phase approximation on r²SCAN's bands, its inverse range is 1.46 Å⁻¹.", "The search can still miss a lower structure. In 91 settled defects of a random sample, twelve further random starting structures at each charge that they held lowered the least energy at some Fermi level by over 0.1 eV in 11, in r²SCAN's first supercell. The median of those falls was 0.4 eV (17% of the gap), and the largest 1.9 eV. Counting unstable charges too, 27 of 424 states fell by over 0.1 eV. This record's search had one more round than was tested there, and how often that still misses a structure wasn't measured.", "To scale any error here, 0.1 eV is 2.8% of this crystal's gap in HSE06. The tests and other runs of ours that the methods' notes cite mostly used earlier builds of the programs."], "on r²SCAN": ["Aligned by the mean electrostatic potential, HSE06's valence-band top lies 0.56 eV below r²SCAN's, and its conduction-band bottom 0.91 eV above r²SCAN's, whose gap is 2.16 eV with the supercell's settings. Unless it is said below, a deep level stays put while those edges move, so its depth changes by that edge's shift.", "With r²SCAN, VASP also relaxed the states that are stable or nearly so in a larger supercell, of 117 atoms whose images lie 12.8 Å apart, and corrected them likewise. That changed their energies by −0.04 eV at +6, +0.07 eV at +5, −0.05 eV at +4, −0.06 eV at +3, −0.09 eV at +2, −0.06 eV at +1, −0.03 eV at 0 and +0.02 eV at −1. The results include those changes, while the structures and the relaxation that follows a capture are the first cell's. Any other charge takes the change of the nearest one that was repeated. Counting from the valence-band top, the first cell alone gave (+6/+4) at 0.48 eV; (+4/+3) at 1.17 eV; (+3/+2) at 1.29 eV; (+2/+1) at 2.10 eV; (+1/0) at 2.48 eV; (0/−1) at 2.71 eV. Not all of that is settled.", "At a charge of +2, it has 4 O at 2.06 Å. At a charge of +1, with one unpaired electron and 53% of the atoms' spin on one Pd, it has 8 O at 2.21 to 2.51 Å. At a charge of +3, with one unpaired electron and 46% of the atoms' spin on one Pd, it has 6 O at 2.06 to 2.36 Å. At a charge of +4, it has 6 O at 2.06 Å. At a charge of 0, it has 8 O at 2.36 to 2.47 Å and 6 Ce at 2.80 to 2.87 Å.", "At a charge of +1 the defect can capture a hole from the valence-band top, which frees 2.13 eV. The atoms then move, by 2.2 amu^½ Å in mass-weighted distance, and give 0.83 eV to phonons, so the emission peaks at 1.30 eV. Of that relaxation, 0.24 eV is the correction for the cell's size, mostly for the ions' polarisation beyond it. The motion and its forces are only those within the cell. By the forces that set off that motion, the phonons' mean energy is 44 meV, and so the Huang–Rhys factor is 19. That makes the band 0.45 eV wide at half its height in the cold, and 0.54 eV at 300 K. The two states' parabolas cross 0.51 eV up, which is the classical barrier to capture without light. Any error in HSE06's gap passes into these energies. Stiff modes rule the phonons' mean energy, so the Huang–Rhys factor is a lower bound. This isn't the light of a transition within Pd's own d or f shells, which wasn't calculated. In our tests of an earlier version of this method in GaN, emission peaks were 0.15 to 0.9 eV too low, or 4 to 26% of its gap.", "Where Pd has a partly filled d or f shell, its levels are less sure, since r²SCAN misplaces such a shell. Much of the conduction-band bottom lies on Ce, whose 4f levels r²SCAN misplaces, so the defect's levels are less sure than usual. At a charge of +6 the correction for the cell's size is 3.3 eV. It takes the charge as a point, and hasn't been tested here at so high a charge, so what rests on that state is less sure than usual. The search stops at a charge of +6, though the defect may have more electrons to lose. So a level may be missing, and the formation energy too high where the Fermi level is low.", "At a charge of +6, some of the holes are in a bond between the host's own O atoms. In r²SCAN the lowest such bond that we found in the perfect crystal, calculated likewise, has its own level (+2/0) 0.62 eV above the valence-band top. The defect's state in r²SCAN lies 0.28 eV higher than it would with such holes in such bonds far away, so they are taken as the host's, and that method counts no charge from +6 up. Whether a charge more positive than +4 is stable isn't known, since that turns on an energy that this method can't give.", "These numbers aren't settled, and are only for information. With the Fermi level at the valence-band top, the formation energy came out at −4.22 eV at a charge of +6 and −2.92 eV at +5. Counted from the valence-band top, the runs put the level (+6/+4) at 0.48 eV.", "With the Fermi level at the valence-band top, the formation energy is 11.34 eV at a charge of −2. By these runs that charge is never stable, and in a larger cell the defect may not keep it.", "With the Fermi level less than 0.81 eV above the valence-band top its energy is below zero, so it would form until it had pushed the Fermi level back.", "The size correction reaches 1.8 eV in the first supercell, so the energy at a charge of +4 is less sure. The level (0/−1) lies inside r²SCAN's own conduction band, and would leave the gap if it moved with that edge to HSE06's. The charges +3 and 0 are stable by 0.12 eV at most, which is within this method's error, so they may not all be stable. Its structure at a charge of −1 isn't described here, and may differ by bonds that are broken or made. HSE06 often makes so wide a gap too narrow, by a few tenths of an eV or, in the widest, by over 2 eV, so levels may lie further from one edge or both than is given, and one just inside the true gap may be missed. The edges' error also passes into the formation energies of charged states, and of those with a shallow or localised carrier.", "The chemical potentials rest on energies at 0 K in r²SCAN, by our DFT code, of the elements, the host and any competing phases, each relaxed within its symmetry and searched for lower magnetic states in small cells. Those phases were picked from lists of known and predicted crystals by earlier calculations and learned potentials' estimates, so one may have been missed. Unmeasured cells that seem to be only the host with a little of the guest weren't counted."], "on HSE06": ["Our DFT code then relaxed the perfect cell and eleven of the defect's structures in HSE06, on the same lattice. The perfect cell's atoms hardly moved. The valence-band top is the perfect cell's highest level, moved by HSE06's step from its k-point to the true top, and the gap of 3.6 eV is HSE06's by our DFT code.", "A charge of −2 isn't counted, since its last carriers may belong to the host, and stay near the defect only in so small a cell. But it may be a real state of the defect.", "At a charge of +6, some of the holes are in a bond between the host's own O atoms. In HSE06 the lowest such bond that we found in the perfect crystal, calculated likewise, has its own level (+2/0) 0.94 eV above the valence-band top. The defect's state in HSE06 lies 0.07 eV higher than it would with such holes in such bonds far away, so they are taken as the host's, and that method counts no charge from +6 up. Whether a charge more positive than +4 is stable isn't known.", "At each structure's end our DFT code searched for a lower electronic state, with the net spin free. The atoms were held in that search, so it can miss a state that is lower only once they have moved. At a charge of −2 the state that counts is that search's, with opposed moments and no net spin, and lies 0.89 eV below the state with no net spin from which the search began, which is part of its gain on relaxing.", "With r²SCAN, VASP also relaxed the states that are stable or nearly so in a larger supercell, of 117 atoms whose images lie 12.8 Å apart, and corrected them likewise. That changed their energies by −0.04 eV at +6, +0.07 eV at +5, −0.05 eV at +4, −0.06 eV at +3, −0.09 eV at +2, −0.06 eV at +1, −0.03 eV at 0 and +0.02 eV at −1. HSE06 wasn't run in that cell, and its energies at those charges are given the same changes. Any other charge takes the change of the nearest one that was repeated.", "As the Fermi level rises through the gap, the defect's charge seems to go from +6 to +4, then +2, then +1, then 0, then −1, then −2. (+6/+4) isn't settled, and came out 0.91 eV above the valence-band top and 2.72 eV below the conduction-band bottom. It takes more than one electron at once (negative U), and there the charge +5 lies 0.82 eV higher. (+4/+2) lies 1.30 eV above the valence-band top and 2.33 eV below the conduction-band bottom. It takes more than one electron at once, but there the charge +3 lies 0.06 eV higher, so near that a negative U isn't shown. (+2/+1) lies 2.39 eV above the valence-band top and 1.24 eV below the conduction-band bottom. (+1/0) lies 2.86 eV above the valence-band top and 0.77 eV below the conduction-band bottom. (0/−1) lies 3.10 eV above the valence-band top and 0.53 eV below the conduction-band bottom. (−1/−2) isn't settled, and came out 3.12 eV above the valence-band top and 0.51 eV below the conduction-band bottom.", "Counting from the valence-band top, the study from r²SCAN's energies, in the same gap, has (+6/+4) at 0.48 eV; (+4/+3) at 1.17 eV; (+3/+2) at 1.26 eV; (+2/+1) at 2.13 eV; (+1/0) at 2.52 eV; (0/−1) at 2.76 eV. Not all of that study's levels are settled.", "At a charge of +2, it has 4 O at 2.04 Å. At a charge of +1, with one unpaired electron and 61% of the atoms' spin on one Pd, it has 8 O at 2.23 to 2.53 Å. At a charge of +4, it has 6 O at 2.03 Å. At a charge of 0, it has 8 O at 2.39 to 2.51 Å and 6 Ce at 2.79 to 2.88 Å. At a charge of −1, with one unpaired electron and 87% of the atoms' spin on one Ce, it has 8 O at 2.38 to 2.53 Å and 6 Ce at 2.77 to 2.89 Å.", "The defect's own relaxation in HSE06 gained 0.15 eV at +6, 0.34 eV at +5, 0.12 eV at +4, 0.07 eV at +3, 0.06 eV at +2, 0.03 eV at +1, 0.09 eV at 0, 0.31 eV at −1 and 1.07 eV at −2.", "The following capture's numbers are only for information, and aren't settled, since one of its two states isn't counted as stable. At a charge of +4 the defect can capture an electron from the conduction-band bottom, which frees 2.27 eV. The atoms then move, by 2.9 amu^½ Å in mass-weighted distance, and give 1.12 eV to phonons, so the emission peaks at 1.15 eV. Of that relaxation, 0.11 eV is the correction for the cell's size, mostly for the ions' polarisation beyond it. The motion and its forces are only those within the cell. By the forces that set off that motion, the phonons' mean energy is 55 meV, and so the Huang–Rhys factor is 20. That makes the band 0.58 eV wide at half its height in the cold, and 0.66 eV at 300 K. The two states' parabolas cross 0.30 eV up, which is the classical barrier to capture without light. Any error in HSE06's gap passes into these energies. This capture is at the level (+4/+3), 1.36 eV above the valence-band top and 2.27 eV below the conduction-band bottom. That isn't among the levels above, since the state at a charge of +3 misses being stable by 0.06 eV where it comes nearest. In that state, with one unpaired electron and 48% of the atoms' spin on one Pd, it has 6 O at 2.04 to 2.34 Å.", "Where Pd has a partly filled d or f shell, its levels are less sure, since its starting structures and spins come from semilocal functionals, and a hybrid too can misplace such a shell. Much of the conduction-band bottom lies on Ce, whose 4f levels r²SCAN misplaces, so the defect's levels are less sure than usual. At a charge of +6 the correction for the cell's size is 1.3 eV. It takes the charge as a point, and hasn't been tested here at so high a charge, so what rests on that state is less sure than usual. The search stops at a charge of +6, though the defect may have more electrons to lose. So a level may be missing where the Fermi level is low.", "HSE06 often makes so wide a gap too narrow, by a few tenths of an eV or, in the widest, by over 2 eV, so levels may lie further from one edge or both than is given, and one just inside the true gap may be missed."], "on DD-RSH-CAM": ["Our DFT code then relaxed the perfect cell and eleven of the defect's structures in DD-RSH-CAM, on the same lattice. The perfect cell's atoms hardly moved. The valence-band top is the perfect cell's highest level, moved by DD-RSH-CAM's step from its k-point to the true top, and the gap of 5.1 eV is DD-RSH-CAM's by our DFT code. DD-RSH-CAM's share of exact exchange falls from 100% at short range to 15% at long range, which is the inverse of the crystal's electronic permittivity, and is half way between at 0.3 Å. Where a band edge is made of f levels, DD-RSH-CAM's gap can be far too wide. In our tests of CeO₂ and ThO₂, whose f shells are empty, it is 5.0 and 7.3 eV, where HSE06 gives 3.6 and 6.1.", "A charge of −2 isn't counted, since its last carriers may belong to the host, and stay near the defect only in so small a cell. But it may be a real state of the defect.", "At a charge of +6, some of the holes are in a bond between the host's own O atoms. In DD-RSH-CAM the lowest such bond that we found in the perfect crystal, calculated likewise, has its own level (+2/0) 1.36 eV above the valence-band top. The defect's state in DD-RSH-CAM lies about as low as it would with such holes in such bonds far away, so they are taken as the host's, and that method counts no charge from +6 up. Whether a charge more positive than +4 is stable isn't known.", "At each structure's end our DFT code searched for a lower electronic state, with the net spin free. The atoms were held in that search, so it can miss a state that is lower only once they have moved. At a charge of −2 the state that counts is that search's, with opposed moments and no net spin, and lies 2.15 eV below the state with no net spin from which the search began, which is part of its gain on relaxing.", "With r²SCAN, VASP also relaxed the states that are stable or nearly so in a larger supercell, of 117 atoms whose images lie 12.8 Å apart, and corrected them likewise. That changed their energies by −0.04 eV at +6, +0.07 eV at +5, −0.05 eV at +4, −0.06 eV at +3, −0.09 eV at +2, −0.06 eV at +1, −0.03 eV at 0 and +0.02 eV at −1. DD-RSH-CAM wasn't run in that cell, and its energies at those charges are given the same changes. Any other charge takes the change of the nearest one that was repeated.", "As the Fermi level rises through the gap, the defect's charge seems to go from +6 to +4, then +2, then +1, then 0, then −1, then −2. (+6/+4) isn't settled, and came out 1.34 eV above the valence-band top and 3.79 eV below the conduction-band bottom. It takes more than one electron at once (negative U), and there the charge +5 lies 0.63 eV higher. (+4/+2) lies 1.59 eV above the valence-band top and 3.55 eV below the conduction-band bottom. It takes more than one electron at once, but there the charge +3 lies 0.03 eV higher, so near that a negative U isn't shown. (+2/+1) lies 2.61 eV above the valence-band top and 2.53 eV below the conduction-band bottom. (+1/0) lies 3.29 eV above the valence-band top and 1.84 eV below the conduction-band bottom. (0/−1) lies 3.55 eV above the valence-band top and 1.58 eV below the conduction-band bottom. (−1/−2) isn't settled, and came out 3.60 eV above the valence-band top and 1.54 eV below the conduction-band bottom.", "Counting from the valence-band top, the study from r²SCAN's energies, in HSE06's gap of 3.6 eV, has (+6/+4) at 0.48 eV; (+4/+3) at 1.17 eV; (+3/+2) at 1.26 eV; (+2/+1) at 2.13 eV; (+1/0) at 2.52 eV; (0/−1) at 2.76 eV. That puts (+6/+4) 3.15 eV, (+4/+3) 2.46 eV, (+3/+2) 2.37 eV, (+2/+1) 1.50 eV, (+1/0) 1.11 eV and (0/−1) 0.87 eV below HSE06's conduction-band bottom. Not all of that study's levels are settled.", "At a charge of +2, it has 4 O at 2.04 Å. At a charge of +1, with one unpaired electron and 63% of the atoms' spin on one Pd, it has 8 O at 2.24 to 2.53 Å. At a charge of +4, it has 6 O at 2.02 Å. At a charge of 0, it has 8 O at 2.42 to 2.49 Å and 6 Ce at 2.80 to 2.86 Å. At a charge of −1, with one unpaired electron and 98% of the atoms' spin on one Ce, it has 8 O at 2.43 to 2.51 Å and 6 Ce at 2.80 to 2.86 Å.", "The defect's own relaxation in DD-RSH-CAM gained 0.31 eV at +6, 0.78 eV at +5, 0.23 eV at +4, 0.13 eV at +3, 0.11 eV at +2, 0.06 eV at +1, 0.17 eV at 0, 0.69 eV at −1 and 2.71 eV at −2.", "At a charge of +1 the defect can capture a hole from the valence-band top, which frees 2.61 eV. The atoms then move, by 3.3 amu^½ Å in mass-weighted distance, and give 1.51 eV to phonons, so the emission peaks at 1.09 eV. Of that relaxation, 0.35 eV is the correction for the cell's size, mostly for the ions' polarisation beyond it. The motion and its forces are only those within the cell. By the forces that set off that motion, the phonons' mean energy is 46 meV, and so the Huang–Rhys factor is 33. That makes the band 0.62 eV wide at half its height in the cold, and 0.74 eV at 300 K. The two states' parabolas cross 0.20 eV up, which is the classical barrier to capture without light. Any error in DD-RSH-CAM's gap passes into these energies. Stiff modes rule the phonons' mean energy, so the Huang–Rhys factor is a lower bound. This isn't the light of a transition within Pd's own d or f shells, which wasn't calculated. This hybrid's light, as it's calculated here, wasn't checked against measurement.", "Where Pd has a partly filled d or f shell, its levels are less sure, since its starting structures and spins come from semilocal functionals, and a hybrid too can misplace such a shell. Much of the conduction-band bottom lies on Ce, whose 4f levels r²SCAN misplaces, so the defect's levels are less sure than usual. At a charge of +6 the correction for the cell's size is 1.5 eV. It takes the charge as a point, and hasn't been tested here at so high a charge, so what rests on that state is less sure than usual. The search stops at a charge of +6, though the defect may have more electrons to lose. So a level may be missing where the Fermi level is low."]}, "run_times": ["HSE06 single point, with a search for lower states, in our DFT code, 2 runs (60 to 61 atoms): 368 to 770 s each on 8 vCPUs (AMD EPYC).", "HSE06 relaxation, with a search for lower states, in our DFT code, 12 runs (60 to 61 atoms): 157 to 5,856 s each on 8 vCPUs (AMD EPYC, Intel Xeon).", "HSE06 band edges of the host in our DFT code (3 atoms): 9 s on 16 vCPUs (AMD EPYC).", "DD-RSH-CAM single point, with a search for lower states, in our DFT code, 2 runs (60 to 61 atoms): 433 to 804 s each on 8 vCPUs (AMD EPYC).", "DD-RSH-CAM relaxation, with a search for lower states, in our DFT code, 13 runs (60 to 61 atoms): 226 to 18,735 s each on 8 vCPUs (AMD EPYC, Intel Xeon).", "DD-RSH-CAM band edges of the host in our DFT code (3 atoms): 10 s on 16 vCPUs (AMD EPYC).", "HSE06 single point of a reference in our DFT code (1 atoms): 21 s on 8 vCPUs (AMD EPYC).", "r²SCAN single point, with a search for lower states, in our DFT code, 8 runs (60 to 61 atoms): 41 to 354 s each on 8 vCPUs (AMD EPYC, Intel Xeon).", "r²SCAN single point of a reference in our DFT code (1 atoms): 3 s on 8 vCPUs (AMD EPYC).", "G₀W₀ of the host in our DFT code (3 atoms): 9 s on 16 vCPUs (AMD EPYC).", "G₀W₀ of a doped supercell in our DFT code, 3 runs (61 atoms): 60 to 68 s each on 16 vCPUs (AMD EPYC)."]}